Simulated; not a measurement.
{"formula": "Gd2HfO5", "space_group": "Cmcm", "property": "dielectric response", "method": {"name": "r²SCAN finite displacements for the vibrations and the Born charges, by forces and Berry phases, and HSE06 perturbation theory for the electronic permittivity, at 0 K, in its magnetic order", "program": "dft", "known_error": "In our tests of this method on magnetic insulators in which HSE06 gave a value, most of them with a U, the electronic permittivity was typically 5% from the measured one (12 crystals, whose mean errors reached 10%), and the static one typically 7% (15, many measured at room temperature, whose mean errors reached 21%)."}, "notes": ["Perturbation theory here doesn't take r²SCAN with spin, so the electronic permittivity is HSE06's, on the same structure.", "The indices and the reflectance, at normal incidence, hold well below the gap and above the vibrations, and the polarisability is by Clausius and Mossotti's relation. A single permittivity is a mean over directions, and the single index and the reflectance follow from the mean electronic permittivity. The principal indices are listed lowest first, and the birefringence is their spread.", "Tensors have x along a and y in the plane of a and b, and a Born tensor is that of the atom at its site's listed position, with a row for each direction of the field. An element's sites are numbered in the structure's order.", "The listed frequencies are harmonic, at Γ and transverse, with each degenerate set given once. Stability away from Γ wasn't calculated.", "The values leave out spin–orbit coupling.", "The remaining notes are on the crystal's structure and ground state.", "The gap in r²SCAN is typically 20 to 30% too narrow, by our tests.", "r²SCAN can choose the wrong magnetic order, or give one to a crystal that really has none."], "caution": "The crystal's structure or ground state is in some doubt; see the notes after the results.", "values": {"static_permittivity": 12.1, "electronic_permittivity": 3.48, "ionic_permittivity": 8.63, "refractive_index": 1.87, "principal_refractive_indices": [1.842, 1.876, 1.88], "birefringence": 0.038, "reflectance_below_the_gap": 0.091, "electronic_polarisability_Å3_per_formula_unit": 13.8, "static_permittivity_tensor": [[11.3, 0, 0], [0, 10.2, 0], [0, 0, 14.9]], "electronic_permittivity_tensor": [[3.39, 0, 0], [0, 3.52, 0], [0, 0, 3.53]], "born_charges_e": [{"site": "Gd", "mean": 3.73, "tensor": [[3.55, 0, 0], [0, 4.11, 0.13], [0, 0.15, 3.53]]}, {"site": "Hf", "mean": 4.99, "tensor": [[4.67, 0, 0], [0, 4.41, 0], [0, 0, 5.89]]}, {"site": "O1", "mean": -2.46, "tensor": [[-3.72, 0, 0], [0, -1.58, 0], [0, 0, -2.09]]}, {"site": "O2", "mean": -2.49, "tensor": [[-0.95, 0, 0], [0, -3.43, -0.66], [0, -0.89, -3.07]]}, {"site": "O3", "mean": -2.51, "tensor": [[-3.08, 0, 0], [0, -2.09, 0.34], [0, 0.32, -2.36]]}], "infrared_active_frequencies_cm-1": [83, 106, 142, 169, 194, 211, 242, 279, 297, 352, 379, 406, 422, 479, 530, 535, 579, 690], "permittivity_that_each_adds": [0.0, 0.31, 0.0, 0.11, 0.32, 0.29, 0.92, 0.32, 2.28, 0.93, 1.97, 0.14, 0.74, 0.01, 0.05, 0.0, 0.12, 0.11], "other_optical_frequencies_cm-1": [67, 85, 94, 106, 110, 121, 136, 143, 159, 168, 182, 190, 223, 313, 323, 356, 369, 392, 409, 440, 463, 466, 478, 508, 547, 672, 700], "highest_polar_longitudinal_frequency_cm-1": 758}, "structure": {"cell": {"a": 4.117, "b": 11.4, "c": 10.922}, "sites": [["Gd", "8f", 0, 0.1392, 0.0676], ["Hf", "4c", 0, 0.8252, 0.25], ["O", "4c", 0, 0.2706, 0.25], ["O", "8f", 0, 0.0491, 0.6195], ["O", "8f", 0, 0.288, 0.5901]], "relaxed_in": "r²SCAN", "starting_structure": "a calculated one from the Materials Project"}, "ground_state": {"method": "r²SCAN", "program": "dft", "energy_above_hull_meV_per_atom": 55, "magnetic_order": "antiferromagnetic"}, "notes_on_the_results": {"notes": ["Of the 8.63 that the ions add to the mean permittivity, 2.28 comes from the vibration at 297 cm⁻¹ (kinetic energy 81% O and 14% Hf), 1.97 from that at 379 cm⁻¹ (91% O) and 0.93 from that at 352 cm⁻¹ (87% O and 11% Hf). The lowest vibration that adds 0.1 or more is at 106 cm⁻¹ (64% Hf and 34% Gd), and adds 0.31. The polar vibrations' mean frequency, weighted by what each adds and taken over inverse squares, is 269 cm⁻¹.", "The lowest optical vibration's kinetic energy is 75% Hf and 16% Gd, and the highest one's 99% O.", "The structure's symmetry forbids piezoelectricity.", "For comparison, the crystal was relaxed again and calculated wholly in PBEsol. Its volume there is 1.7% smaller. Its gap on the k-mesh is then 3.49 eV. That gives a mean electronic permittivity of 4.11 and a static one of 13.0, with the lowest vibration at 66 cm⁻¹. That relaxation, and any run in PBEsol with phonons or Berry phases, count in this record's times, but not in its values.", "The remaining notes are on the crystal's structure and ground state.", "Another structure of this formula, one from the Materials Project in space group Pnma, lies 6 meV per atom below the crystal."]}, "run_times": {"this_property": ["r²SCAN finite-difference Γ-point phonons with their ground state (16 atoms, 48 k-points, spin-polarised): 10 min on 16 vCPUs (AMD EPYC).", "r²SCAN single point with Berry-phase polarisation (16 atoms, 108 k-points, spin-polarised): 3.8 min on 4 vCPUs (AMD EPYC).", "r²SCAN single point with Berry-phase polarisation, 18 runs (16 atoms, 108 k-points, spin-polarised): 91 s to 2.9 min each on 16 vCPUs (AMD EPYC), summing to 38 min.", "HSE06 single point (16 atoms, 12 k-points, spin-polarised): 56 s on 16 vCPUs (AMD EPYC).", "HSE06 DFPT permittivity and Born charges with their ground state (16 atoms, 12 k-points, spin-polarised): 8.7 min on 16 vCPUs (AMD EPYC).", "PBEsol single point, 2 runs (16 atoms, spin-polarised): 25 s (48 k-points) and 54 s (180 k-points) on 4 vCPUs (AMD EPYC).", "PBEsol relaxation (16 atoms, 48 k-points, spin-polarised, 6 steps): 14 s on 16 vCPUs (AMD EPYC).", "PBEsol single point with band energies, 2 runs (16 atoms, 180 k-points, spin-polarised): 22 s (bands at 13 k-points) and 35 s (bands at 67 k-points) on 16 vCPUs (AMD EPYC).", "PBEsol DFPT Γ-point phonons, permittivity and Born charges with their ground state (16 atoms, 48 k-points, 192-point k-mesh for the field's response in a reduced basis, spin-polarised): 10 min on 16 vCPUs (AMD EPYC).", "Together these used 19 vCPU-hours."]}}